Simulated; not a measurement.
{"formula": "AgC2N5", "space_group": "P2_1/c", "property": "relaxed structure and formation energy", "method": {"name": "r²SCAN", "program": "dft", "known_error": "On compounds other than oxides and halides in our tests, it missed measured formation enthalpies by 0.06 eV per atom and volumes by 1.6% on average. Its competing phases and elements may have used any of our builds. Put on one zero, their energies agreed within 0.13 meV per atom in nine of ten, but about one magnetic run in fifty ended in another state."}, "notes": ["The hull is built from a list of measured and predicted phases of these elements, in the same method. Most of those were relaxed by a learned potential and then loosely by DFT, which in a few left the potential's cell as it was.", "In our tests the cohesive energies of 22 transition metals missed by 0.4 eV per atom on average, and a compound carries its elements' errors in proportion.", "A label such as C1 counts that element's sites, in the structure's order.", "The formation energy is relative to fcc Ag, graphite and N₂ molecules.", "Our list of phases has no other structure of this formula, so none was compared.", "The gap in r²SCAN is typically 20 to 30% too narrow, by our tests."], "caution": "Some of these results are doubtful; see the notes after them.", "structure": {"cell": {"a": 7.888, "b": 7.632, "c": 9.709, "beta": 135.05}, "sites": [["Ag", "4e", 0.1037, 0.0438, 0.3641], ["C", "4e", 0.3767, 0.6837, 0.6521], ["C", "4e", 0.4588, 0.1835, 0.8642], ["N", "4e", 0.1072, 0.738, 0.1358], ["N", "4e", 0.1909, 0.607, 0.723], ["N", "4e", 0.2208, 0.6866, 0.089], ["N", "4e", 0.3605, 0.5545, 0.7356], ["N", "4e", 0.324, 0.1806, 0.8773]], "relaxed_in": "r²SCAN", "before_relaxation": {"source": "a calculated one from the Materials Cloud three-dimensional crystals database, as copied in the data set Massive Atomic Diversity", "space_group": "P2_1/c", "cell": {"a": 8.166, "b": 6.47, "c": 10.258, "beta": 116.61}, "sites": [["Ag", "4e", 0.1285, 0.0614, 0.3835], ["C", "4e", 0.3605, 0.7045, 0.6243], ["C", "4e", 0.4936, 0.2178, 0.9134], ["N", "4e", 0.1177, 0.7279, 0.1409], ["N", "4e", 0.2001, 0.6118, 0.7264], ["N", "4e", 0.2157, 0.6667, 0.0744], ["N", "4e", 0.3524, 0.566, 0.7182], ["N", "4e", 0.3719, 0.2268, 0.9432]]}}, "values": {"formation_energy_eV_per_atom": 0.471, "energy_above_hull_meV_per_atom": 481, "cohesive_energy_eV_per_atom": 4.78, "band_gap_eV": 3.08, "gap_is_direct": false, "least_direct_gap_eV": 3.1, "density_g_per_cm3": 3.25, "volume_Å3_per_atom": 12.91, "magnetic_order": "none", "dimensions_of_bonding": 3, "is_polar": false, "nearest_neighbours_Å": {"C–N": 1.16, "N–N": 1.32, "Ag–N": 2.23}, "neighbours": {"Ag": "5 N at 2.23 to 2.94 Å [3 more N at 3.10 to 3.13 Å]", "C1": "2 N at 1.34 Å and 1 C at 1.41 Å", "C2": "1 N at 1.16 Å and 1 C at 1.41 Å (N–C–C 179°)", "N1 and N2": "2 N at 1.32 to 1.33 Å (109 to 110° apart) and 1 Ag at 2.23 to 2.24 Å", "N3": "1 N at 1.32 Å, 1 C at 1.34 Å (N–N–C 104°) and 1 Ag at 2.42 Å", "N4": "1 N at 1.32 Å and 1 C at 1.34 Å (N–N–C 104°)", "N5": "1 C at 1.16 Å and 2 Ag at 2.67 and 2.94 Å"}, "lowest_mixture_of_other_formulas": [{"formula": "N2", "space_group": "Pa-3", "share_of_atoms": 0.625, "formation_energy_eV_per_atom": -0.016, "structure_is_from": "the Materials Project"}, {"formula": "C", "share_of_atoms": 0.25}, {"formula": "Ag", "share_of_atoms": 0.125}], "energy_above_that_mixture_meV_per_atom": 481}, "notes_on_the_results": {"notes": ["DFT reaches this structure both by itself and after a learned potential has taken the relaxation's first steps. No distortion of lower symmetry was looked for, except any that an order of spins or orbitals brings, so the crystal may be unstable against one.", "The crystal's relaxation moved far from the starting structure.", "Through its 5 N, Ag shares corners with 2 Ag (Ag–N–Ag 95°). That count leaves out C.", "No moments survive from a start with parallel spins.", "The band gap is indirect, from a point near k = (0.16, 0, −0.21) to a point near k = (0, 0.44, 0). The least direct gap lies at a point near k = (0, 0.4, 0). Here k is in the reciprocal axes of the conventional cell."]}, "run_times": {"relaxation_and_ground_state": ["The learned potential PET-MAD, first guess at the structure, which DFT may not use (32 atoms): 23 s on 4 vCPUs (AMD EPYC).", "r²SCAN single point, 2 runs (32 atoms, spin-polarised): 11 s (3×3×3 k-mesh) and 12 s (24 k-points) on 16 vCPUs (AMD EPYC).", "r²SCAN relaxation, 5 runs (32 atoms): from 5 s (3×3×3 k-mesh, 2 steps) to 23 s (18 k-points, 18 steps) on 16 vCPUs (AMD EPYC), summing to 81 s.", "r²SCAN single point with band energies, 3 runs (32 atoms, 24 k-points): from 7 s (bands at 47 k-points) to 26 s (bands at 82 k-points) on 16 vCPUs (AMD EPYC), summing to 42 s.", "Together these used 40 vCPU-minutes."]}}